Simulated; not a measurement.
{"formula": "SrCuScS3", "space_group": "Cmcm", "property": "point defect", "of": {"defect": "S vacancy", "site": ["S", "8f", 0, 0.3679, 0.5587]}, "method": {"name": "HSE06 supercell at one k-point, with the atoms held where r²SCAN left them after a search in PBEsol, and corrected for its size", "program": "VASP 6.6.1, with our DFT code for the band gap and the permittivities, and pydefect 0.10.1 for the correction", "known_error": "Seven anion vacancies' levels were 0.5 eV from measured ones on average."}, "notes": ["The remaining notes are on the crystal's structure and ground state.", "r²SCAN puts Cu's and Ag's filled d levels too high, so such a compound's gap is typically 0.6 to 1.1 eV too narrow, and can close."], "caution": "Some of these results are doubtful; see the notes after them.", "structure": {"cell": {"a": 3.827, "b": 12.906, "c": 9.744}, "sites": [["Sr", "4c", 0, 0.2522, 0.25], ["Cu", "4c", 0, 0.5292, 0.25], ["Sc", "4a", 0, 0, 0], ["S", "4c", 0, 0.9275, 0.25], ["S", "8f", 0, 0.3679, 0.5587]], "relaxed_in": "r²SCAN", "starting_structure": "a calculated one, made by putting other elements into a structure from the Materials Project or the Crystallography Open Database and relaxing it with the learned potential PET-OMat"}, "values": {"host_band_gap_eV": 1.89, "stable_charges": [2, 1, 0], "further_charges_may_be_stable": true, "transition_levels": [{"charges": "+2/+1", "above_valence_band_eV": 1.06, "below_conduction_band_eV": 0.83}, {"charges": "+1/0", "above_valence_band_eV": 1.27, "below_conduction_band_eV": 0.62}]}, "ground_state": {"method": "r²SCAN", "program": "our DFT code", "energy_above_hull_meV_per_atom": 0, "magnetic_order": "none"}, "notes_on_the_results": {"notes": ["Charges from +2 to 0 were calculated, in a supercell of 60 atoms whose images lie 9.7 Å apart. There, at one mean-value k-point, away from Γ, VASP relaxed seven defect structures with PBEsol, and then, with r²SCAN, the best at each charge that the defect held. A relaxation stops, often at its first step in the second functional, once it is predicted to gain under 4 meV more in the first or 8 meV in the second, and that gain is counted. One that runs out of steps may have up to 50 meV left. The size correction (after Kumagai and Oba) uses a static permittivity of 13 to 21 by axis. Of two sites it is on the one that is lowest at a charge of +2, by 0.53 eV in PBEsol. Its other charges were started only there, and on another site its levels may differ.", "VASP then ran HSE06 on three of the defect's structures and on the perfect cell, with the atoms held. Those are the states that were stable in r²SCAN or might become so, and the hybrid hasn't tested any other charge. The valence-band top is the perfect cell's highest level, moved by r²SCAN's step from its k-point to the true top, and the gap of 1.9 eV is HSE06's by our DFT code.", "As the Fermi level rises through the gap, the defect's charge goes from +2 to +1, then 0. (+2/+1) lies 1.06 eV above the valence-band top and 0.83 eV below the conduction-band bottom. (+1/0) lies 1.27 eV above the valence-band top and 0.62 eV below the conduction-band bottom. No negative state was found to be stable in the gap.", "Counting from the valence-band top, the study from r²SCAN's energies, in the same gap, has (+2/+1) at 1.05 eV; (+1/0) at 1.24 eV.", "At a charge of +2, its nearest Cu (at first 2.29 Å away) moves about 0.45 Å outwards, and its 2 nearest Sc (at first 2.63 Å away) move about 0.3 Å outwards. At a charge of +1, with one unpaired electron and 65% of the atoms' spin on two Sc and one Cu, its nearest Cu (at first 2.29 Å away) moves about 0.05 Å inwards, and its 2 nearest Sc (at first 2.63 Å away) move about 0.15 Å outwards. At a charge of 0, its nearest Cu (at first 2.29 Å away) moves about 0.5 Å inwards, and its 2 nearest Sc (at first 2.63 Å away) move about 0.05 Å outwards.", "No run was made at a negative charge, since the search stops where PBEsol shows no level of the defect's own for more electrons, so such a state isn't ruled out.", "The charge +1 is stable by only 0.10 eV, which is within this method's error, so it may not be stable at all."]}, "run_times": {"this_property": ["Our DFT code, r²SCAN single point (12 atoms, 48 k-points): 9 s on 4 vCPUs (Intel Xeon).", "Our DFT code, HSE06 single point with band energies (12 atoms, 96 k-points, bands at 1 k-point): 73 s on 16 vCPUs (AMD EPYC).", "Our DFT code, r²SCAN single point with band energies (12 atoms, 96 k-points, bands at 4 k-points): 16 s on 4 vCPUs (Intel Xeon).", "Our DFT code, r²SCAN DFPT Γ-point phonons, permittivity and Born charges with their ground state (12 atoms, 96 k-points, further k-points of its own for the field's response): 53 s on 16 vCPUs (AMD EPYC).", "pydefect, finite-size charge corrections, 9 runs: 2 to 3 s each on 4 vCPUs, summing to 20 s.", "Its runs, timed or not, include those on the perfect crystal, and the semilocal search for the defect's structures."]}}